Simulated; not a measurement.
{"formula": "Nd2Sb", "space_group": "I4/mmm", "property": "Mössbauer parameters", "of": {"nucleus": "121Sb"}, "method": {"name": "r²SCAN+rVV10", "program": "our DFT code", "known_error": "These runs use our DFT code's usual PAW data, as the ground state did."}, "notes": ["The parameters are for atoms at rest. Velocities are for the γ ray of 37.13 keV. The coupling is eQVzz, for the ground level's tabulated quadrupole moment Q of −543 mb (Stone, IAEA, INDC(NDS)-0833, 2021).", "The hyperfine field rests on the calculated magnetic order, leaves out its orbital and dipolar parts, and isn't given as a value. At Sb in Pd₂MnSb it was 15% too large (Phys. Rev. C 13, OSTI 7362589).", "Spin–orbit coupling is left out, which can move the gradients at and beside Sb. In our tests it moved some heavy elements' by next to nothing, and Bi's in Bi₂Se₃ by over half.", "The gradients are those of the magnetic state, whose order, uneven filling of the orbitals or slight distortion can give a site a gradient or an asymmetry that the structure's symmetry forbids.", "The remaining notes are on the crystal's structure and ground state.", "Nd is calculated as trivalent, with its 4f electrons held in the core, so their moment and levels are left out. Its PAW file is pslibrary's, regenerated with an added f projector that was set by agreement with VASP.", "The ground state's values with spin–orbit coupling are our DFT code's without it, plus the changes that VASP finds in r²SCAN, since our DFT code can't add it with our PAW files that hold 4f electrons in the core."], "caution": "The crystal's structure or ground state is in some doubt; see the notes after the results.", "structure": {"cell": {"a": 4.538, "c": 17.75}, "sites": [["Nd", "4c", 0, 0.5, 0], ["Nd", "4e", 0, 0, 0.18], ["Sb", "4e", 0, 0, 0.3621]], "relaxed_in": "r²SCAN+rVV10", "starting_structure": "a measured one from the Crystallography Open Database"}, "values": {"sites": {"Sb": {"isomer_shift_mm_per_s": 1.66, "quadrupole_coupling_mm_per_s": -0.17, "Vzz_1e21_V_per_m2": 0.39, "asymmetry": 0, "Vzz_axis": "along c (towards a neighbouring Nd)", "contact_hyperfine_field_T": null}}}, "ground_state": {"method": "r²SCAN+rVV10", "program": "our DFT code", "energy_above_hull_meV_per_atom": 0, "magnetic_order_without_4f_moments": "ferromagnetic"}, "notes_on_the_results": {"notes": ["At Sb the calculation gives a contact hyperfine field of −3.8 T, counted as positive along the crystal's net spin moment.", "The isomer shift is against InSb, from the density at the nucleus by a straight line that is fitted to the measured shifts of 16 sites. How well it ranks similar crystals hasn't been tested. Any hyperfine field from the 4f moments of Nd is left out.", "The remaining notes are on the crystal's structure and ground state.", "DFT often gives a metal weak moments, outside its 4f shells, that the real one lacks, so this one's may not be real."]}, "run_times": {"this_property": ["Our DFT code, r²SCAN+rVV10 single point with electric field gradients (6 atoms, 2,352 k-points, spin-polarised): 7.7 min on 4 vCPUs (Intel Xeon).", "Our DFT code, r²SCAN+rVV10 single point with electric field gradients on a coarser k-mesh as a check (6 atoms, 1,125 k-points, spin-polarised): 76 s on 4 vCPUs (Intel Xeon).", "Together these used 36 vCPU-minutes."]}}